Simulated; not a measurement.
{"property": "XPS core-level shifts at a defect", "host": "tetragonal SrTiO₃", "formula": "SrTiO3", "space_group": "I4/mcm", "defect": "Al on a site of Ti", "symbol": "Al_Ti(-1)", "charge": -1, "series": ["Core-level shifts of the host's atoms around a guest on a site of Ti in tetragonal SrTiO₃"], "method": "Every value is calculated by DFT, and not measured, in the plane-wave PAW program VASP 6.6.1. The cell has 130 sites, on a lattice from r²SCAN in our DFT code, with one mean-value k-point, a cutoff of 410 eV and the PAW files Al_GW, O, Sr_sv and Ti_sv. The start is the lowest state of this charge in an earlier search of many sites, shapes and spins, in r²SCAN and HSE06. Its relaxation is in the meta-GGA r²SCAN, as a closed shell. That state's bonds, charges and core levels are used to choose at most three atoms, within 5.5 Å of the defect. On that structure, r²SCAN, the screened hybrid HSE06 and the GGA PBEsol give each one's binding energy as the difference of two total energies (ΔSCF), without and with a whole core hole. Its electron leaves the cell, the valence electrons relax, and the atoms and the other core electrons are held. The hole has no spin, and there is no spin–orbit coupling. Such an energy holds a constant of the PAW file, so only its shift is given, from a reference in the same supercell. Our own code aligns each cell with the perfect one by its far atoms' core levels, and takes out the potential of a charged defect's images, as Kumagai and Oba's point charges (Phys. Rev. B 89, 195205) in the crystal's calculated static permittivity. Bader charges are from critic2, with the smooth valence density summed in the whole density's basins, so they can differ from all-electron ones. The warm-ups start from neutral atoms' density, which in a charged cell draws a harmless warning from VASP's mixer (BRMIX).", "definitions": "A positive shift is to a higher binding energy. It's that between two peaks of one sample, with one Fermi level, in the limit of few defects. A defect that moves the Fermi level also moves all the peaks together, which isn't counted. A charged defect's own potential is counted, with no screening by free carriers or by a nearby defect of the other sign. The initial-state part is from the Kohn–Sham core level in the ground state, and the screening part is the rest, which is negative where the electrons screen the hole better than at the reference. The final state is the one that an SCF with a closed shell reached, and there are no satellites, widths or intensities. Few atoms lie beside a dilute defect, so a shift doesn't show that its peak could be seen. A small v is a vacancy.", "lab_check": "This method missed its lab check, whose mark was a mean miss of 25%. On 36 shifts of a host's atom with one or two known bonds changed, r²SCAN's mean miss was 0.63 eV, or 56% of the measured shifts' mean size (59% in HSE06 and 52% in PBEsol). Of the 34 that were measured at 0.3 eV or more, it gave 33 the right sign and 1 almost no shift, but it gave the smaller shift of Si–H in silicon the wrong sign. All are lines of O, C, Si, Ge or As, so no metal's line was checked, and none was measured at a lone defect in a bulk crystal. They are of the same bond at a surface, at an interface or in a film, where its strain, screening and charge differ. Our shift was too large in 13 of the 14 where our defect was charged (mostly O–H), and too small in 15 of the 22 where it was neutral. On 6 shifts between two forms of a guest, mostly in heavily doped or implanted samples, r²SCAN's mean miss was 2.55 eV (89%), with every sign right. Most of that miss is from two shifts in SiO₂ between forms of opposite charge, which it made about 2.5 times too large.", "known_error": "In our tests in r²SCAN, a cell about twice as large moved 35 shifts at 16 charged defects by a mean 0.02 eV (1.5% of their mean size) and at most 0.08, and 12 shifts at 6 neutral ones by a mean 0.04 eV (6%) and at most 0.15, at a deep defect in silicon. A cutoff of 600 eV with harder PAW files for the light elements moved 20 shifts by a mean 0.01 eV (0.7%). Like atoms' core levels in the perfect cells differ by up to 0.04 eV, and mostly by under 0.01, so a shift of under 0.1 eV means little. Searching 61 defects again, with three times the random moves, found a lower state at 7 of their 183 stable charges (4%).", "notes": ["Al's own line isn't given, as this defect is the reference for Al's other forms in this crystal."], "lines": [{"line": "O 1s", "atom": "O4", "which": "the O whose bonds the defect changes most, or one of several such, which is on or near a site of its own, 1.9 Å from the nearest part of the defect", "neighbours_in_r²SCAN": "1 Ti at 1.92 Å, 1 Al at 1.93 Å and 4 Sr at 2.69 to 2.77 Å", "Bader_charge_in_r²SCAN_e": -1.42, "against": "the line of O on the same kind of site in the perfect crystal", "shift_eV": {"r²SCAN": -0.03, "HSE06": -0.08, "PBEsol": -0.01}, "shift_from_the_mean_line_of_all_its_sites_eV": {"r²SCAN": -0.02, "HSE06": -0.07, "PBEsol": 0.0}, "agreement_between_methods": "The three methods agree that it's within 0.1 eV of zero. They span 0.07 eV.", "parts_in_r²SCAN_eV": {"initial_state": -0.26, "screening": 0.23}, "alignment_and_images_included_in_r²SCAN_eV": -0.05, "reference_sites_in_r²SCAN": [{"share": 0.67, "neighbours": "2 Ti at 1.96 Å and 4 Sr at 2.67 to 2.85 Å", "Bader_charge_e": -1.31, "shift_from_the_mean_eV": 0.0}, {"is_this_atom's": true, "share": 0.33, "neighbours": "2 Ti at 1.96 Å and 4 Sr at 2.76 Å", "Bader_charge_e": -1.31, "shift_from_the_mean_eV": 0.01}]}, {"line": "Ti 2p", "atom": "Ti17", "which": "of the Ti at and around the defect, the one with the largest initial-state shift, which is on or near a site of its own, 3.8 Å from the nearest part of the defect", "neighbours_in_r²SCAN": "6 O at 1.90 to 2.05 Å", "Bader_charge_in_r²SCAN_e": 2.28, "against": "the line of Ti in the perfect crystal", "shift_eV": {"r²SCAN": -0.06, "HSE06": -0.08, "PBEsol": -0.05}, "agreement_between_methods": "The three methods agree that it's within 0.1 eV of zero. They span 0.03 eV.", "parts_in_r²SCAN_eV": {"initial_state": -0.09, "screening": 0.03}, "alignment_and_images_included_in_r²SCAN_eV": -0.05, "reference_sites_in_r²SCAN": [{"neighbours": "6 O at 1.96 Å", "Bader_charge_e": 2.29}]}], "structure_in_r²SCAN": {"shape": "One Al lies on a 6-fold site of Ti, with 6 O at 1.92 to 1.94 Å.", "largest_force_eV_per_Å": 0.03, "triplet_above_the_closed_shell_at_this_structure_and_k_point_eV": 2.61, "nearest_and_most_shifted_atoms": {"columns": "atom, x, y and z (Å from the defect's middle), Bader charge (e), and initial-state shift (eV; O 1s, Sr 3d and Ti 2p) from its own site in the perfect crystal, or for one of the defect's own atoms from its reference", "rows": ["Al1 0.000 0.000 0.000 +2.52 –", "O2 -1.401 -1.312 -0.049 -1.42 -0.24", "O3 -1.305 1.411 0.008 -1.42 -0.23", "O4 -0.007 -0.039 1.925 -1.42 -0.26", "O5 1.317 -1.405 -0.024 -1.41 -0.20", "O6 1.414 1.312 0.030 -1.41 -0.18", "O7 0.024 0.045 -1.936 -1.41 -0.18", "Sr8 -0.009 2.734 -1.932 +1.62 -0.01", "Sr9 -0.009 -2.731 1.944 +1.62 -0.01", "Sr10 2.735 0.002 1.946 +1.62 -0.01", "Sr11 2.739 -0.006 -1.940 +1.62 +0.00", "Sr12 -0.007 -2.741 -1.938 +1.62 -0.01", "Sr13 -2.748 -0.002 -1.929 +1.62 -0.01", "Sr14 -0.003 2.735 1.953 +1.62 -0.01", "Sr15 -2.742 0.005 1.947 +1.62 -0.01", "Ti16 2.712 2.698 0.009 +2.28 -0.08", "Ti17 -0.016 -0.009 -3.834 +2.28 -0.09", "O18 2.742 -2.803 -1.966 -1.32 -0.10"]}, "primitive_cell_Å": ["-5.5178 0.0000 0.0000", "0.0000 -5.5178 0.0000", "2.7589 2.7589 3.9129"], "supercell_matrix": [[-2, 1, 0], [-1, -1, 1], [2, 1, 3]], "nearest_image_Å": 12.3}, "run_times": ["r²SCAN relaxation in VASP, with core levels and a triplet's single point (130 atoms): 1,420 s on 16 vCPUs (AMD EPYC).", "r²SCAN relaxation of the perfect cell in VASP, with core levels and Bader charges (130 atoms): 259 s on 16 vCPUs (AMD EPYC).", "r²SCAN single point in VASP, and its Bader charges in critic2, 2 runs (130 atoms): 268 to 336 s each on 16 vCPUs (AMD EPYC).", "r²SCAN single points without a core hole and with each, in VASP, from a semilocal warm-up, 3 runs (130 atoms): 551 to 1,271 s each on 16 vCPUs (AMD EPYC).", "HSE06 single point without a core hole, in VASP, from a semilocal warm-up, 2 runs (130 atoms): 1,353 to 1,361 s each on 16 vCPUs (AMD EPYC).", "HSE06 single point with a core hole, in VASP, from a semilocal warm-up, 5 runs (130 atoms): 908 to 2,943 s each on 16 vCPUs (AMD EPYC).", "PBEsol single points without a core hole and with each, in VASP, from a semilocal warm-up, 3 runs (130 atoms): 331 to 671 s each on 16 vCPUs (AMD EPYC).", "PBEsol single point without a core hole, in VASP, from a semilocal warm-up (130 atoms): 203 s on 16 vCPUs (AMD EPYC)."]}